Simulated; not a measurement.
{"formula": "CaInAlF6", "space_group": "P312", "property": "electronic permittivity and Born charges", "method": {"name": "HSE06 perturbation theory, with the ions held, on the structure from r²SCAN", "program": "dft", "known_error": "In our tests of HSE06 on 19 crystals without moments, the electronic permittivity was typically 2% from the measured one, and at worst 35% too low."}, "notes": ["The indices and the reflectance, at normal incidence, hold well below the gap and above the vibrations, and the polarisability is by Clausius and Mossotti's relation. A single permittivity is a mean over directions, and the single index and the reflectance follow from the mean electronic permittivity. The principal indices are listed lowest first, and the birefringence is their spread.", "Tensors have x along a and y in the plane of a and b, and a Born tensor is that of the atom at its site's listed position, with a row for each direction of the field.", "The structure's stability wasn't tested in HSE06.", "The remaining notes are on the crystal's structure and ground state.", "The gap of a halide in r²SCAN is typically 25 to 35% too narrow, by our tests."], "values": {"electronic_permittivity": 2.23, "refractive_index": 1.49, "principal_refractive_indices": [1.487, 1.497, 1.497], "birefringence": 0.009, "reflectance_below_the_gap": 0.039, "electronic_polarisability_Å3_per_formula_unit": 10.5, "electronic_permittivity_tensor": [[2.24, 0, 0], [0, 2.24, 0], [0, 0, 2.21]], "born_charges_e": [{"site": "Ca", "mean": 2.36, "tensor": [[2.52, 0, 0], [0, 2.52, 0], [0, 0, 2.05]]}, {"site": "In", "mean": 1.64, "tensor": [[1.48, 0, 0], [0, 1.48, 0], [0, 0, 1.96]]}, {"site": "Al", "mean": 2.99, "tensor": [[3.03, 0, 0], [0, 3.03, 0], [0, 0, 2.9]]}, {"site": "F", "mean": -1.17, "tensor": [[-1.1, -0.02, 0.15], [-0.05, -1.24, -0.44], [0.13, -0.42, -1.15]]}]}, "structure": {"cell": {"a": 5.573, "c": 5.645}, "sites": [["Ca", "1a", 0, 0, 0], ["In", "1d", "1/3", "2/3", 0.5], ["Al", "1e", "2/3", "1/3", 0], ["F", "6l", 0.3904, 0.0725, 0.8172]], "relaxed_in": "r²SCAN", "starting_structure": "a calculated one from the Alexandria database"}, "ground_state": {"method": "r²SCAN", "program": "dft", "energy_above_hull_meV_per_atom": 85, "magnetic_order": "none"}, "run_times": {"this_property": ["HSE06 single point (9 atoms, 3×3×3 k-mesh): 8 s on 16 vCPUs (Intel Xeon).", "HSE06 DFPT permittivity and Born charges with their ground state (9 atoms, 3×3×3 k-mesh, further k-points of its own for the field's response): 16 s on 16 vCPUs (AMD EPYC).", "Together these used 6.4 vCPU-minutes."]}}